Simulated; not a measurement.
{"formula": "La6Ir2SeS3", "space_group": "C2/m", "property": "Bader charges", "method": {"name": "r²SCAN+rVV10, with Bader's analysis of the density", "program": "our DFT code", "known_error": "In our tests on over 100 crystals, our DFT code's and VASP's mean charges of an element differed by 0.01 e in the median, and by about 0.3 e at most, in perchlorates, where our DFT code's match a calculation with all the electrons."}, "notes": ["Sites are numbered by element in the order of the structure's list, and are given only where an element's atoms differ by 0.05 e or more.", "A Bader charge is not an oxidation state: in a salt it's usually smaller, and in an alloy it also counts how the atoms share the space.", "Our own script averages the atoms' charges, and gives any maximum of the density on a bond between two like atoms of a non-metal or metalloid to those atoms.", "Electrons between the atoms, as in an electride, count as an atom's unless the density has a maximum there.", "The values leave out spin–orbit coupling."], "values": {"mean_charges_e": {"La": 1.59, "Ir": -1.91, "Se": -1.38, "S": -1.44}, "charges_of_unlike_sites_e": {"La1": 1.52, "La2": 1.61, "La3": 1.63}, "mean_basin_volumes_Å3": {"La": 22.2, "Ir": 32.6, "Se": 31.7, "S": 29.6}}, "structure": {"cell": {"a": 18.453, "b": 4.15, "c": 8.62, "beta": 104.81}, "sites": [["La", "4i", 0.1712, 0, 0.5775], ["La", "4i", 0.172, 0, 0.1032], ["La", "4i", 0.492, 0, 0.737], ["Ir", "4i", 0.333, 0, 0.667], ["Se", "2a", 0, 0, 0], ["S", "2c", 0, 0, 0.5], ["S", "4i", 0.3405, 0, 0.1615]], "relaxed_in": "r²SCAN+rVV10", "starting_structure": "a calculated one from the Alexandria database"}, "ground_state": {"method": "r²SCAN+rVV10", "program": "our DFT code", "energy_above_hull_meV_per_atom": 29, "magnetic_order": "none"}, "run_times": {"this_property": ["Our DFT code, r²SCAN+rVV10 single point with Bader charges (12 atoms, 288 k-points): 27 s on 16 vCPUs (AMD EPYC)."]}}